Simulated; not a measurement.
{"formula": "CsPF6", "space_group": "R-3m", "property": "relaxed structure and formation energy", "method": {"name": "r²SCAN", "program": "dft", "known_error": "On oxides and halides in our tests, it missed measured formation enthalpies by 0.07 eV per atom and volumes by 1% on average. Its competing phases and elements may have used any of our builds. Put on one zero, their energies agreed within 0.13 meV per atom in nine of ten, but about one magnetic run in fifty ended in another state."}, "notes": ["A learned potential took the relaxation's first steps, and DFT finished it. No distortion of lower symmetry was looked for, except any that an order of spins or orbitals brings, so the crystal may be unstable against one.", "The hull is built from a list of measured and predicted phases of these elements, in the same method. Most of those were relaxed by a learned potential and then loosely by DFT, which in a few left the potential's cell as it was.", "The formation energy is relative to bcc Cs, black P (measured enthalpies usually start from red P or else from white P, which lies higher) and F₂ molecules.", "The relaxed crystal is itself among the listed phases, one from the Materials Project.", "The gap of a halide in r²SCAN is typically 25 to 35% too narrow, by our tests."], "values": {"formation_energy_eV_per_atom": -3.04, "energy_above_hull_meV_per_atom": 0, "cohesive_energy_eV_per_atom": 4.21, "band_gap_eV": 8.53, "gap_is_direct": false, "least_direct_gap_eV": 8.63, "density_g_per_cm3": 3.42, "volume_Å3_per_atom": 16.85, "magnetic_order": "none", "dimensions_of_bonding": 3, "is_polar": false, "nearest_neighbours_Å": {"P–F": 1.62, "Cs–F": 3.21}, "neighbours": {"Cs": "12 F at 3.21 Å [6 more F at 3.90 Å]", "P": "6 F at 1.62 Å", "F": "1 P at 1.62 Å and 2 Cs at 3.21 Å"}, "lowest_mixture_of_other_formulas": [{"formula": "PF5", "space_group": "P6_3/mmc", "share_of_atoms": 0.75, "formation_energy_eV_per_atom": -2.794, "structure_is_from": "the Materials Project"}, {"formula": "CsF", "space_group": "Fm-3m", "share_of_atoms": 0.25, "formation_energy_eV_per_atom": -2.856, "structure_is_from": "the Materials Project"}], "energy_above_that_mixture_meV_per_atom": -231}, "measured": ["Measured on CsPF6 (Fm-3m): formation enthalpy -2379 kJ/mol (298 K).", "Measured on CsPF6 (Fm-3m): formation enthalpy -2379 kJ/mol, or -3.082 eV/atom (298 K)."], "structure": {"cell": {"a": 5.619, "c": 14.787}, "sites": [["Cs", "3a", 0, 0, 0], ["P", "3b", 0, 0, 0.5], ["F", "18h", 0.1359, 0.8641, 0.4369]], "relaxed_in": "r²SCAN", "before_relaxation": {"source": "a calculated one from the Materials Project", "space_group": "R-3m", "cell": {"a": 5.622, "c": 14.398}, "sites": [["Cs", "3a", 0, 0, 0], ["P", "3b", 0, 0, 0.5], ["F", "18h", 0.136, 0.864, 0.4352]]}}, "notes_on_the_results": {"notes": ["Another structure of this formula, one built by analogy with a form of CsAsF₆, in space group R-3, is level with the crystal, and its volume is about 4% smaller.", "No moments survive from a start with parallel spins.", "The band gap is indirect, from the zone-boundary point k = (0, 0, 1.5) to Γ. The least direct gap lies at Γ. Here k is in the reciprocal axes of the conventional cell."]}, "run_times": {"relaxation_and_ground_state": ["The learned potential PET-MAD, first guess at the structure, which DFT may not use (8 atoms): 16 s on 4 vCPUs (AMD EPYC).", "r²SCAN single point, 2 runs (8 atoms): 8 s (4×4×4 k-mesh, spin-polarised) and 14 s (7×7×7 k-mesh) on 4 vCPUs (Intel Xeon).", "r²SCAN relaxation (8 atoms, 4×4×4 k-mesh, 4 steps): 11 s on 4 vCPUs (Intel Xeon).", "r²SCAN single point with band energies, 2 runs (8 atoms, 4×4×4 k-mesh): 7 s (bands at 25 k-points) and 14 s (bands at 61 k-points) on 4 vCPUs (Intel Xeon).", "Together these used 4.7 vCPU-minutes."]}}